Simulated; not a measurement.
{"material": "amorphous Si₇₂Ca₂₈ oxynitride with 32% N", "nominal_atomic_percent": {"Ca": 11.28, "N": 19.11, "O": 40.61, "Si": 29.0}, "how_its_cells_were_made": "The learned potential PET-MAD-S 1.6 cooled 6 melts of about 101 atoms (starting temperature 3600 to 4200 K) at 80 to 93 K/ps, with its pressure corrected to DFT's, to 45% of their starting temperature, and then to 300 K in a few ps. VASP, in r²SCAN+rVV10 without spin, then relaxed each glass's atoms and volume at 0 K. Springs kept the hot anions from pairing. So fast a quench leaves more disorder than a real glass has, and the composition may really crystallise or unmix.", "cell": "Number 6 of 6. One cell's values scatter about the glass's.", "atoms_in_the_cell": {"Ca": 11, "N": 20, "O": 41, "Si": 30}, "structure": {"method": "A learned potential's quench, last relaxed in r²SCAN+rVV10 by our DFT code.", "cubic_cell_side_angstrom": 10.993, "positions_angstrom": {"Ca": [[1.7, 4.2, 9.16], [0.92, 6.28, 6.23], [9.19, 3.54, 6.37], [10.37, 0.64, 0.33], [10.39, 9.09, 8.53], [10.02, 6.01, 3.02], [3.21, 8.45, 10.34], [8.16, 10.36, 2.76], [4.91, 1.64, 4.9], [6.53, 7.28, 1.74], [5.1, 4.74, 10.77]], "N": [[5.67, 7.94, 5.83], [7.33, 7.2, 8.77], [6.91, 3.45, 10.24], [1.97, 3.81, 3.3], [9.13, 1.15, 5.61], [10.27, 7.62, 4.66], [5.94, 9.55, 9.57], [0.62, 1.9, 4.06], [4.14, 2.94, 6.69], [6.77, 10.6, 4.88], [7.54, 0.64, 10.31], [7.99, 6.42, 6.21], [3.14, 8.5, 1.75], [4.78, 3.57, 3.55], [10.75, 4.66, 5.03], [9.13, 9.37, 6.08], [9.76, 3.01, 10.24], [7.4, 10.88, 7.59], [0.51, 2.5, 1.23], [8.57, 2.37, 8.21]], "O": [[5.33, 7.11, 10.71], [3.01, 8.3, 6.37], [6.31, 5.03, 1.77], [10.96, 5.13, 0.27], [4.76, 10.05, 7.16], [5.07, 1.83, 0.42], [7.52, 3.54, 3.71], [1.03, 6.75, 1.9], [5.32, 1.2, 8.57], [4.57, 10.81, 1.94], [3.28, 9.97, 4.16], [10.36, 10.45, 3.88], [8.64, 4.88, 8.43], [3.24, 5.16, 5.14], [0.85, 1.5, 9.68], [8.83, 7.3, 1.45], [9.93, 9.77, 1.39], [2.86, 1.03, 8.17], [10.06, 6.98, 7.77], [5.39, 8.78, 3.29], [7.67, 8.18, 4.14], [3.73, 3.27, 9.41], [6.96, 9.53, 1.14], [3.0, 0.28, 10.77], [6.27, 5.79, 4.24], [3.47, 5.91, 2.63], [10.81, 7.78, 10.76], [9.86, 0.42, 8.89], [1.0, 9.55, 5.63], [9.27, 3.93, 1.81], [2.08, 6.42, 10.39], [2.87, 1.58, 2.1], [4.54, 7.7, 8.37], [2.06, 7.62, 4.11], [2.66, 5.25, 7.51], [0.14, 3.08, 7.75], [1.5, 9.88, 9.23], [8.68, 9.15, 10.26], [7.3, 1.98, 1.57], [9.24, 1.51, 2.94], [5.34, 5.39, 6.72]], "Si": [[8.32, 2.79, 2.51], [6.3, 9.0, 4.64], [0.77, 3.55, 4.47], [4.03, 2.21, 8.22], [5.94, 7.77, 9.35], [2.37, 8.93, 5.02], [3.86, 0.93, 0.99], [3.84, 4.62, 6.6], [9.5, 8.45, 0.58], [7.23, 9.95, 10.63], [8.32, 3.58, 9.38], [10.43, 2.12, 8.83], [4.51, 8.45, 6.95], [10.13, 1.05, 4.29], [2.48, 7.21, 2.56], [8.09, 10.83, 6.0], [10.45, 3.62, 0.66], [5.82, 10.68, 8.24], [4.03, 9.5, 2.71], [6.67, 2.01, 0.04], [8.24, 0.83, 8.71], [1.51, 2.36, 2.51], [6.29, 6.31, 5.8], [2.03, 0.4, 9.4], [0.77, 6.54, 0.27], [6.16, 4.47, 3.26], [8.74, 7.75, 5.39], [10.5, 9.26, 5.01], [3.45, 4.58, 3.63], [8.51, 6.45, 7.93]]}}, "density": {"method": "The volume that VASP's r²SCAN+rVV10 gave after the learned potential's quench.", "known_error": "It was 4% from the measured density (root mean square) in 45 oxide glasses and dense films.", "g_per_cm3": 2.77}, "thermal_conductivity": {"method": "Calculated by the harmonic theory of Allen and Feldman, in r²SCAN+rVV10 without spin, by our plane-wave PAW DFT code. That relaxed the cell's atoms again at its volume, to 0.003 eV/Å, and found its force constants by perturbation theory, at 500 eV and Γ. They were interpolated to 4×4×4 wavevectors, with the long-ranged forces of the Born charges. A mode's diffusivity sums its couplings to the others by the heat flux, and we gave that sum's delta function a Gaussian's standard deviation of 1.4 meV, which is four spacings of the lower half of the modes. The modes have Bose–Einstein statistics, and the structure is frozen at every temperature. Anharmonicity, the long free paths of sound waves, any electrons' heat and a film's interfaces are left out.", "known_error": "It usually reads low, and it failed its check on films. For about 55 bulk oxide glasses at room temperature, it gave a median 0.8 of the measured value, and 0.65 to 1.1 for eight in ten. About a quarter of those were measured as diffusivities, which we multiplied by our own heat capacities. For 19 oxide and nitride films the median was 0.8 too, but that range was 0.5 to 1.6, and it predicted the changes between one laboratory's films no better than assuming none. In–Zn and In–Ga–Zn oxides read 0.45 to 0.75, and no oxide of Hf or Zr could be checked. Other temperatures are nearly unchecked, and the cold values can be much lower still, as Si₃N₄'s was at 100 K.", "at_300_k_w_per_m_k": 0.938, "along_x_y_and_z_at_300_k_w_per_m_k": [1.01, 0.961, 0.84], "by_temperature_w_per_m_k": {"100 K": 0.448, "150 K": 0.641, "200 K": 0.774, "250 K": 0.869, "300 K": 0.938, "400 K": 1.03, "500 K": 1.09, "600 K": 1.12}}, "dielectric_response": {"method": "Perturbation theory in r²SCAN+rVV10 by our DFT code, on a shifted 2×2×2 mesh, with the ions' part from the harmonic modes at Γ. One soft mode can dominate that part in a cell.", "known_error": "These weren't themselves checked against measurements. In 356 oxide cells both constants were a median 2% above those of a method in VASP, whose static constant erred by about 25% against measured oxides. That one was 1.6 to 1.8 times too high for five of nine films with much La or Zr, and only 0.4 to 0.6 of the four highest measured constants, those of Nb₂O₅, SrTa₂O₆, LaLuO₃ and a bismuth borate.", "electronic_dielectric_constant": 2.99, "static_dielectric_constant": 8.26, "mean_born_charges_e": {"Ca": 2.41, "N": -2.14, "O": -1.86, "Si": 3.08}}, "run_times": ["r²SCAN+rVV10 relaxation, perturbation theory with a field and Allen–Feldman sums in our DFT code (102 atoms): 467 s on 16 vCPUs (AMD EPYC)."]}